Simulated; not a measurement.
{"formula": "RbAgUS3", "space_group": "Cmcm", "property": "refractive index and optical absorption", "method": {"name": "r²SCAN+rVV10 by independent particles, moved to HSE06's gap, without excitons, local fields, phonons or spin–orbit coupling", "program": "dft", "known_error": "We have no test on magnets, and in our tests on 54 other crystals with direct gaps over 1.2 eV, it missed the refractive index measured below the gap by 3% on average."}, "notes": ["Spin–orbit coupling, which is left out, splits a partly filled f shell, and may change the gap and this spectrum markedly.", "The onsets share the error of HSE06's gap. We have no test on such magnets, and in our tests on four magnetic dioxides of actinides HSE06 missed the measured gap by 0.3 eV on average.", "Coordinates of k are in the reciprocal axes of the conventional cell.", "The remaining notes are on the crystal's structure and ground state.", "A partly filled 5f shell has several states in r²SCAN, and a calculation can end in one that is up to 0.1 eV per atom above the lowest, with another gap and another ranking of the magnetic orders.", "The ground state's moments on uranium are the spins alone, without the orbital moments that spin–orbit coupling brings. The real moments on uranium, and their order, may be quite different, or they may vanish.", "r²SCAN puts the filled 5f levels of uranium too high and the empty ones too low, so the real gap may be much wider than r²SCAN's.", "r²SCAN+rVV10 can choose the wrong magnetic order, or give one to a crystal that really has none."], "caution": "Some of these results are doubtful; see the notes after them.", "structure": {"cell": {"a": 4.108, "b": 14.315, "c": 10.503}, "sites": [["Rb", "4c", 0, 0.2587, 0.25], ["Ag", "4c", 0, 0.5461, 0.25], ["U", "4a", 0, 0, 0], ["S", "4c", 0, 0.9408, 0.25], ["S", "8f", 0, 0.376, 0.5401]], "relaxed_in": "r²SCAN+rVV10", "starting_structure": "a measured one from the Crystallography Open Database"}, "values": {"refractive_index_at_long_wavelengths": 2.27, "electronic_permittivity": 5.16, "refractive_index_at_589_nm": 2.41, "refractive_index_at_589_nm_by_polarisation": {"along a": 2.58, "along b": 2.18, "along c": 2.44}, "birefringence_at_long_wavelengths": 0.27, "birefringence_at_589_nm": 0.394, "abbe_number": null, "onset_of_direct_absorption_at_1_per_μm_eV": 2.54, "onset_above_band_gap_eV": 0.17, "onset_of_direct_absorption_at_10_per_μm_eV": 2.85, "direct_absorption_at_589_nm_per_μm": 0, "efficiency_of_an_ideal_solar_cell_0.5_μm_thick_by_direct_absorption_percent": 10.4}, "ground_state": {"method": "r²SCAN+rVV10", "program": "dft", "energy_above_hull_meV_per_atom": 0, "magnetic_order": "antiferromagnetic"}, "notes_on_the_results": {"notes": ["Every transition is moved up by 1.79 eV, which makes the least direct gap 2.54 eV, as in HSE06. The band gap in HSE06 is 2.38 eV, and without phonons nothing is absorbed between the two.", "The transition across r²SCAN+rVV10's least direct gap, at the zone-boundary point k = (0.5, 0.5, 0), is forbidden or nearly so: its Kane energy 2|p|²/m is under 0.01 eV. No transition at that point up to 3.0 eV higher has a mean Kane energy of 1 eV.", "Some polarisation reaches 1 per μm at 2.54 eV, and at 2.63 eV all of them do, a spread of 0.09 eV. By axis, it is first reached at 2.54 eV along a, 2.62 eV along b and 2.62 eV along c.", "Up to 10 eV, the mean ε₂, smoothed, has peaks of 0.97 at 2.8 eV, 2.5 at 4.2 eV, 5.8 at 6.6 eV and 5.3 at 8.9 eV.", "The mean index rises by 0.2763 from 656 to 486 nm, for an Abbe number of 5.1, which doesn't count, since the crystal absorbs at or near those wavelengths.", "Sunlight (AM1.5G) offers 7.8 mA/cm² above the band gap of 2.38 eV, of which a film 500 nm thick on a mirror, with no reflection at its front, absorbs 5.5 by direct transitions. With only the radiative loss of a perfect absorber with that gap, a film's efficiency would be 10.4%. That is as uncertain as the absorption near the edge.", "The shift exceeds the gap that it corrects, so the strength of the absorption near the edge is uncertain. Where that absorption is strong, the index is uncertain too, even at long wavelengths. In a magnet one shift for all transitions is crude, and those within an ion's own shell, which colour many such crystals, are missing. Its magnetic order, with its orbitals, has less symmetry than the given structure, and so adds to any difference between polarisations. Domains, or warmth, would average that part out. With uranium, spin–orbit coupling could lower the edge by anything from almost nothing to about 1.2 eV, depending on which states form it. If p, d or f levels of uranium form a band edge, spin–orbit coupling mixes them, which can brighten a weak or forbidden transition, though not one that parity forbids, and can shrink the spread between polarisations. r²SCAN+rVV10 misplaces the f levels of uranium, so the transitions from or to them are unreliable.", "The order of its spins splits polarisations that the given structure makes alike, so the spread of the onsets is unsure, and the birefringence may owe something to that order.", "The remaining notes are on the crystal's structure and ground state.", "In its magnetic order, a distortion shifts atoms by up to 0.01 Å, which is averaged out in the structure that is given."]}, "run_times": {"this_property": ["HSE06 single point with band energies, 2 runs (12 atoms, 24 k-points, bands at 6 k-points, spin-polarised): 12 to 13 min each on 16 vCPUs (AMD EPYC).", "PBEsol+U single point, 2 runs (12 atoms, 10 k-points, spin-polarised): 16 to 90 s each on 4 vCPUs (AMD EPYC).", "PBEsol+U search for the lowest filling of the orbitals (12 atoms, 10 k-points, spin-polarised, light settings): 4.6 min on 4 vCPUs (AMD EPYC).", "r²SCAN+rVV10 single point with independent-particle optics, 2 runs (12 atoms, 144 k-points, spin-polarised): 10 min (1 k-point for the optics, 43 empty bands) and 13 min (81 empty bands) on 16 vCPUs.", "Together these used 13 vCPU-hours."]}}